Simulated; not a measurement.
{"formula": "K4InPu3O12", "space_group": "I4/mmm", "property": "magnetic ground state among collinear orders", "method": {"name": "r²SCAN", "program": "dft", "known_error": "On compounds of Ce, Yb and the actinides in our tests, it told rightly whether a magnet has a net moment or is an antiferromagnet in 29 of 41, and gave moments to 30 of 43 that have no magnetic order."}, "notes": ["The moments are spins alone, and a site's is that within a sphere whose radius is about 0.4 of its atom's shortest bond.", "A label such as Pu1 counts that element's sites, in the structure's order.", "The values with spin–orbit coupling rest on a further run, with no atom moved and the spins started along c. All the others leave it out. A small change in an actinide's spin doesn't show that the coupling matters little.", "A partly filled 5f shell has several states in r²SCAN, and a calculation can end in one that is up to 0.1 eV per atom above the lowest, with another gap and another ranking of the magnetic orders. An order of the 5f electrons can distort a crystal far more here than it really does: in our tests it strained a cubic one by 3.5%.", "The moments on plutonium are the spins alone, without the orbital moment, which opposes the spin and is usually as large or larger. The real moments on plutonium, and their order, may be quite different, or they may vanish.", "r²SCAN puts the filled 5f levels of plutonium too high and the empty ones too low, so the real gap may be much wider than r²SCAN's, as it was by 1.5 to 2 eV in our tests of three dioxides.", "The ground state's band edges weren't searched for again with spin–orbit coupling, so its gap with that may be too wide. The ground state's two gaps alone don't show whether spin–orbit coupling has inverted the bands.", "With spin–orbit coupling a gap in r²SCAN is usually too narrow, unless the bands are inverted, so it needn't be nearer the real one than the gap without."], "caution": "Some of these results are doubtful; see the notes after them.", "structure": {"cell": {"a": 8.442, "c": 8.443}, "sites": [["K", "8f", 0.25, 0.25, 0.25], ["In", "2a", 0, 0, 0], ["Pu", "2b", 0, 0, 0.5], ["Pu", "4c", 0, 0.5, 0], ["O", "4d", 0, 0.5, 0.25], ["O", "4e", 0, 0, 0.258], ["O", "8i", 0.2622, 0, 0], ["O", "8j", 0.2655, 0.5, 0]], "relaxed_in": "r²SCAN", "starting_structure": "a calculated one from the Alexandria database"}, "values": {"magnetic_order": "antiferromagnetic", "kind_of_order_is_decided_in_this_method": false, "net_moment_μB_per_formula_unit": 0.0, "site_moments_μB": {"Pu1": [1.17, -1.17], "Pu2": [2.73, -2.73], "O1": [0.11, -0.11], "O4": [0.07, -0.07, 0.04, -0.04], "O2": [0.05, -0.05], "O3": [0.12, -0.12]}, "with_spin_orbit": {"sizes_of_spin_moments_μB": {"Pu": {"from": 1.05, "to": 2.53}}}, "without_it_on_the_same_k_points": {"sizes_of_spin_moments_μB": {"Pu": {"from": 1.17, "to": 2.73}}}, "list_of_orders": [{"order": "parallel spins", "energy_meV_per_magnetic_atom": 0}, {"order": "the ground state's order (spins opposed in 1/3 of the Pu–Pu pairs at 4.21 Å and half at 5.96 Å)", "energy_meV_per_magnetic_atom": 1.9}, {"order": "spins opposed in 1/3 of the Pu–Pu pairs at 4.21 Å and 2/3 at 5.96 Å", "energy_meV_per_magnetic_atom": 16.6}, {"order": "spins opposed in 2/3 of the Pu–Pu pairs at 4.21 Å and 2/3 at 5.96 Å", "energy_meV_per_magnetic_atom": 18.7}, {"order": "spins opposed in all of the Pu–Pu pairs at 4.21 Å and none at 5.96 Å", "energy_meV_per_magnetic_atom": 104}]}, "ground_state": {"method": "r²SCAN", "program": "dft", "energy_above_hull_meV_per_atom": 43}, "notes_on_the_results": {"notes": ["By their coarse meshes of k-points, the list's energies can be several meV off.", "The crystal's relaxation began in space group Im-3m with 20 atoms in the primitive cell, and didn't keep that symmetry.", "The magnetic order is undecided, since the lowest states are too close to rank with confidence. One of them has a net moment of 7.0 μB per formula unit, and the values are for another. Spins are opposed in half of the Pu1–Pu2 pairs at 4.22 Å and in none of the Pu2–Pu2 pairs at 4.22 Å. The spins form (1 −1 0) layers 3.0 Å apart, two up and two down. In the usual cubic axes of the undistorted crystal, they are (110) layers. The pairs that O bridges at over 140° are Pu–O–Pu at 4.22 Å (180°), 1/3 opposed.", "This is the lowest state found from 14 collinear starts. The list's distances and energies, per Pu, are from rougher runs with fewer k-points, on the structure relaxed from parallel spins. With the two compared states relaxed and with the full k-points, this state lies 0.4 meV per Pu below parallel spins. The list leaves out the state without moments, which lies at +777.", "The starting structure's symmetry leaves electrons in a partly filled degenerate level, which this order's lower symmetry splits. Parallel spins weren't found with the same distortion, so the small difference between the two may hold more than a coupling of the spins.", "Spin–orbit coupling, which the search of orders leaves out, splits an f shell's levels by itself, so the real crystal may gain nothing by distorting."]}}